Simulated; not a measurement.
{"formula": "Yb2O2Se", "space_group": "P-3m1", "property": "surface energy and work function", "of": {"face": "(0 0 0 1)", "termination": "O, with Yb at 0.54 Å beneath it as cut"}, "method": {"name": "r²SCAN on a slab", "program": "dft", "known_error": "In our r²SCAN tests on four faces of Fe and Ni, work functions were 0.25 to 1.0 eV too low, and Fe's mean surface energy matched measurement; other magnets' are untested."}, "notes": ["The slab was started in the crystal's magnetic order, and no other was tried at the face.", "Its f electrons can settle in other orbitals than the crystal's, which isn't checked directly. In our tests that moved a metal's surface energy by about 0.1 J/m², and made an oxide's far too high.", "The surface stress is rough: in our test on one face of a metal, it went from 0.8 to 1.9 N/m with the mesh and the thickness.", "The moments are sizes, for each element's outermost atoms, however deep those lie. Each is within a sphere whose radius is about 0.4 of its atom's shortest bond, so a change in that bond at the face changes the value by that alone.", "The cut breaks 16.4 Yb–O (2.25 Å) bonds per nm², for the two new faces together.", "The slab is bare and stoichiometric. A learned potential (PET-OMat) chose its cut and starting positions, from which r²SCAN relaxed it. A reconstruction may have been missed, and no other thickness was tried.", "The values leave out spin–orbit coupling.", "The remaining notes are on the crystal's structure and ground state.", "r²SCAN binds trivalent Yb too weakly, by about 0.6 eV for each Yb atom beyond its usual error, and divalent YbCl₂ by 0.4, in our tests against measurement. It also puts Yb's filled 4f levels too high, which narrows the gap of a compound of divalent Yb or closes it.", "r²SCAN can give a metal moments that are too large, or that the real one lacks, and can choose the wrong order."], "caution": "Some of these results are doubtful; see the notes after them.", "values": {"surface_energy_J_per_m2": 1.11, "work_function_eV": 5.21, "tensile_surface_stress_averaged_over_directions_N_per_m": 4.3, "outer_atoms_move_out_from_slab_middle_A": {"O": 0.04}, "moment_within_spheres_of_topmost_atoms_μB": {"Yb": 0.79}, "their_moment_within_spheres_in_the_crystal_μB": {"Yb": 0.82}}, "structure": {"cell": {"a": 3.748, "c": 6.832}, "sites": [["Yb", "2d", "1/3", "2/3", 0.2958], ["O", "2d", "1/3", "2/3", 0.6255], ["Se", "1a", 0, 0, 0]], "relaxed_in": "r²SCAN", "starting_structure": "a measured one from the Crystallography Open Database", "slab": {"atoms": 10, "thickness_A": 13.7, "surface_cell": {"a": 3.75, "b": 3.75, "gamma": 120.0}}}, "ground_state": {"method": "r²SCAN", "program": "dft", "energy_above_hull_meV_per_atom": 0, "magnetic_order": "ferromagnetic", "kind_of_order_is_decided_in_this_method": false}, "notes_on_the_results": {"notes": ["Those differ slightly, which adds to the error of any difference between the runs, and can by itself fail a check.", "The final run lies 0.18 J/m² below the end of the relaxation, so it may be in another state of its spins or orbitals, in which the atoms weren't relaxed.", "The remaining notes are on the crystal's structure and ground state.", "The magnetic order is undecided, since the lowest states are too close to rank with confidence.", "With an open 4f shell on Yb, the crystal may really have a gap: in our tests r²SCAN left none in NaYbS₂, to which HSE06 gave 2.2 eV."]}, "run_times": {"this_property": ["The learned potential PET-OMat, first guess at the structure, which DFT may not use (5 atoms): 10 s on 4 vCPUs (Intel Xeon).", "The learned potential PET-OMat, screening and relaxations of candidate slabs, 3 runs (at most 96 atoms): from 23 s (1 face) to 2.3 min (13 faces) on 16 vCPUs (AMD EPYC), summing to 3.2 min.", "r²SCAN relaxation in a fixed cell, 2 runs (spin-polarised, cell with vacuum): 1.8 min (20 atoms, 50 k-points, 5 steps) and 2.6 min (40 atoms, 30 k-points, 6 steps) on 16 vCPUs (Intel Xeon).", "r²SCAN single point, 6 runs (spin-polarised): from 6 s (5 atoms, 2,250 k-points) to 4.5 min (40 atoms, 64 k-points, cell with vacuum) on 16 vCPUs, summing to 9.2 min.", "r²SCAN relaxation in a fixed cell (10 atoms, 100 k-points, spin-polarised, cell with vacuum, 3 steps): 68 s on 16 vCPUs (Intel Xeon).", "Together these used 4.8 vCPU-hours.", "These runs were for 3 cuts of its faces together."]}}